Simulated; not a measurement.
{"formula": "Cu2BeSiTe4", "space_group": "I-42m", "property": "self-trapping of a carrier as a small polaron", "of": {"carrier": "electron"}, "method": {"name": "r²SCAN+rVV10 supercell at one k-point, searched from several distortions in PBEsol, with the carrier's self-interaction avoided by taking its energy from an orbital of the distorted, neutral cell and its forces from a run with a twentieth of it", "program": "VASP 6.6.1, with our DFT code for the permittivities", "known_error": "In 34 cases in oxides and halides, of which only three were free holes, it agreed with measurement on whether a carrier traps itself."}, "notes": ["A starting distortion around a single atom was calculated for Si and Cu, and for no other element.", "The values leave out spin–orbit coupling.", "The remaining notes are on the crystal's structure and ground state.", "The ground state's two gaps alone don't show whether spin–orbit coupling has inverted the bands.", "r²SCAN+rVV10 puts Cu's and Ag's filled d levels too high, so such a compound's gap is typically 0.6 to 1.1 eV too narrow, and can close.", "With spin–orbit coupling a gap in r²SCAN+rVV10 is usually too narrow, unless the bands are inverted, so it needn't be nearer the real one than the gap without."], "structure": {"cell": {"a": 5.786, "c": 11.838}, "sites": [["Cu", "4d", 0, 0.5, 0.25], ["Be", "2a", 0, 0, 0], ["Si", "2b", 0, 0, 0.5], ["Te", "8i", 0.244, 0.244, 0.1245]], "relaxed_in": "r²SCAN+rVV10", "starting_structure": "a calculated one, made by putting other elements into a structure from the Materials Project or the Crystallography Open Database and relaxing it with the learned potential PET-OMat"}, "values": {"trapping_energy_eV": 0.0}, "ground_state": {"method": "r²SCAN+rVV10", "program": "our DFT code", "energy_above_hull_meV_per_atom": 33, "magnetic_order": "none"}, "notes_on_the_results": {"notes": ["The supercell has 48 atoms, and its images lie 10.9 Å apart. In that cell, at one mean-value k-point, away from Γ, VASP relaxed two starting distortions with PBEsol, in which none bound the electron, and then the likeliest of them with r²SCAN+rVV10. In r²SCAN+rVV10, at that k-point, the undistorted cell's lowest empty orbital is 56% on Te, 26% on Si and 17% on Cu, counting only what lies within spheres about the atoms, which would miss much of it if it is s-like.", "No self-trapped electron was found. From the likeliest starting structure it spread too far to count as localised in both functionals, even when the forces that it exerts on the atoms were artificially increased. So the trapping energy is given as 0. A large polaron, wider than the cell, isn't ruled out."]}, "run_times": {"this_property": ["Our DFT code, r²SCAN single point, 2 runs (8 atoms): 6 s (75 k-points) and 17 s (200 k-points) on 4 vCPUs.", "Our DFT code, r²SCAN single point with band energies, 2 runs (8 atoms, 147 k-points): 9 s (bands at 7 k-points) and 18 s (bands at 71 k-points) on 4 vCPUs.", "Our DFT code, r²SCAN DFPT Γ-point phonons, permittivity and Born charges with their ground state (8 atoms, 200 k-points, further k-points of its own for the field's response): 2.7 min on 4 vCPUs (AMD EPYC 9R45).", "pydefect, finite-size charge corrections: 2 s on 4 vCPUs (AMD EPYC)."]}}